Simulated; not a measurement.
{"formula": "La2ScSbO7", "space_group": "Imma", "property": "Seebeck coefficient against doping and temperature", "of": {"carriers": "holes"}, "method": {"name": "Boltzmann equation at a constant relaxation time, on HSE06's bands with spin–orbit coupling, as our own script fitted them to its levels and r²SCAN's", "program": "The DFT code and BoltzTraP2 26.3.1", "known_error": "In our only tests with gaps over 1 eV in r²SCAN, on three oxides and TiCoSb, whose gaps reach 2.2 eV, it fell short of all 14 measured coefficients, typically by a third."}, "notes": ["BoltzTraP2 interpolated the bands from 140 k-points that symmetry leaves distinct, and misses further points near the edges by about 3 meV.", "Each mass is that of one parabolic band with as many holes and the same conductivity or Seebeck coefficient.", "The values without an axis are for grains of all orientations side by side.", "While one sign of carrier conducts, the coefficient depends on how the relaxation time changes with energy, and not on its length. The second set of values has scattering in proportion to the density of states, which in doped crystals missed measurements by more, nearly always falling short, and sometimes had the wrong sign.", "The highest power factor is sought among the dopings of 10¹⁷ to 10²¹ per cm³ that give the coefficient the carriers' own sign, and leave the Fermi level within 0.5 eV of the gap.", "Doping only moves the Fermi level in the static crystal's bands, which is crude at 10²¹ per cm³. Phonon drag and polarons are left out, and whether the crystal can be so doped or so heated isn't calculated.", "The remaining notes are on the crystal's structure and ground state.", "The gap in r²SCAN is typically 20 to 30% too narrow, by our tests."], "structure": {"cell": {"a": 7.535, "b": 7.59, "c": 10.664}, "sites": [["La", "4a", 0, 0, 0], ["La", "4c", 0.25, 0.25, 0.25], ["Sc", "4d", 0.25, 0.25, 0.75], ["Sb", "4b", 0, 0, 0.5], ["O", "4e", 0, 0.25, 0.1277], ["O", "4e", 0, 0.25, 0.4323], ["O", "4e", 0, 0.25, 0.8407], ["O", "16j", 0.1926, 0.0371, 0.6239]], "relaxed_in": "r²SCAN", "starting_structure": "a guess, made by putting other elements into another crystal's structure, and relaxing or resizing it with learned potentials"}, "values": {"net_doping_per_cm3": [1e+18, 1e+19, 1e+20, 1e+21], "seebeck_coefficient_microvolt_per_K": {"300 K": [562, 366, 184, 73], "600 K": [683, 485, 293, 131], "900 K": [750, 552, 356, 172]}, "seebeck_coefficient_with_scattering_by_density_of_states_microvolt_per_K": {"300 K": [494, 298, 119, -28], "600 K": [596, 398, 204, 32], "900 K": [665, 467, 270, 88]}, "seebeck_coefficient_by_axis_microvolt_per_K": {"a": {"300 K": [564, 368, 184, 66], "600 K": [675, 477, 284, 115], "900 K": [735, 537, 340, 154]}, "b": {"300 K": [555, 358, 177, 86], "600 K": [689, 491, 300, 145], "900 K": [761, 562, 366, 185]}, "c": {"300 K": [562, 365, 187, 100], "600 K": [721, 524, 333, 185], "900 K": [802, 604, 408, 226]}}, "conductivity_over_relaxation_time_1e18_per_ohm_m_s": {"300 K": [0.022, 0.22, 2.1, 14], "600 K": [0.015, 0.14, 1.4, 9.9], "900 K": [0.0094, 0.094, 0.91, 7.4]}, "conductivity_over_relaxation_time_by_axis_1e18_per_ohm_m_s": {"a": {"300 K": [0.048, 0.48, 4.6, 29], "600 K": [0.031, 0.31, 2.9, 20], "900 K": [0.019, 0.19, 1.8, 14]}, "b": {"300 K": [0.011, 0.11, 1.0, 6.6], "600 K": [0.0072, 0.071, 0.68, 5.1], "900 K": [0.0048, 0.048, 0.47, 3.9]}, "c": {"300 K": [0.0073, 0.073, 0.69, 5.0], "600 K": [0.0055, 0.054, 0.53, 4.5], "900 K": [0.0044, 0.044, 0.43, 4.0]}}, "fermi_level_below_the_valence_band_top_eV": {"300 K": [-0.1, -0.04, 0.03, 0.15], "600 K": [-0.28, -0.16, -0.04, 0.11], "900 K": [-0.5, -0.32, -0.14, 0.05]}, "conductivity_mass_in_electron_masses": {"300 K": [1.3, 1.3, 1.3, 2.1], "600 K": [1.9, 1.9, 2.0, 2.8], "900 K": [3.0, 3.0, 3.1, 3.8]}, "seebeck_mass_in_electron_masses": {"300 K": [1.7, 1.7, 1.8, 2.5], "600 K": [2.2, 2.2, 2.2, 2.5], "900 K": [2.4, 2.4, 2.4, 2.5]}, "highest_power_factor_over_relaxation_time_1e10_W_per_m_K2_s": {"300 K": 7.9, "600 K": 18, "900 K": 22}, "doping_at_that_power_factor_per_cm3": {"300 K": 3e+20, "600 K": 6e+20, "900 K": 9e+20}, "seebeck_coefficient_at_that_power_factor_microvolt_per_K": {"300 K": 113, "600 K": 161, "900 K": 181}, "gap_of_these_bands_eV": 4.5}, "ground_state": {"method": "r²SCAN", "program": "dft", "energy_above_hull_meV_per_atom": 0, "magnetic_order": "none"}, "notes_on_the_results": {"notes": ["The bands are r²SCAN's, corrected by a fit to HSE06's own levels at 36 k-points. Near the edges the fit misses a point that is left out of it by about 4 meV, on average.", "The bands have a gap of 4.50 eV, against a gap of 3.49 eV in r²SCAN with spin–orbit coupling. HSE06 places f bands only roughly, so these results would be unreliable if the narrow f bands of La lay near a band edge, which this calculation doesn't tell.", "Within 0.3 eV of their top, the valence bands have maxima at the zone-boundary point k = (0, 0, 1) (one valley), at Γ (one valley, 0.13 eV lower), at Γ (one valley, 0.18 eV lower) and at Γ (one valley, 0.24 eV lower). Here k is in the reciprocal axes of the conventional cell. Valleys with a barrier of under 15 meV between them count as one."]}, "run_times": {"this_property": ["r²SCAN+SOC single point with band energies, 7 runs (22 atoms, 3×3×3 k-mesh): from 14 s (bands at 6 k-points) to 42 s (bands at 49 k-points) on 16 vCPUs (AMD EPYC), summing to 3.0 min.", "Gaussian-process model of a hybrid's correction to the bands, 3 runs: 1 to 2 s each on 4 vCPUs (AMD EPYC), summing to 5 s.", "HSE06+SOC single point with band energies, 4 runs (22 atoms, 16 k-points, light settings): from 71 s (bands at 6 k-points) to 96 s (bands at 9 k-points) on 32 vCPUs, summing to 5.4 min.", "BoltzTraP2, band interpolation and Boltzmann transport (22 atoms, 13 bands, 140 irreducible k-points): 5 s on 4 vCPUs (AMD EPYC).", "BoltzTraP2, band interpolation and search for valleys (22 atoms, 13 bands, 140 irreducible k-points): 2 s on 4 vCPUs (AMD EPYC).", "Together these used 3.7 vCPU-hours."]}}